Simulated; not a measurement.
{"formula": "C17H14S", "space_group": "P-1", "property": "relaxed structure and formation energy", "method": {"name": "r²SCAN+rVV10", "program": "dft", "known_error": "On molecular and organic crystals with hydrogen in our tests, none with a Hubbard U, it put 14 formation energies 0.1 eV per atom below their measured enthalpies, and made volumes 5% too small, on average. Its competing phases and elements may have used any of our builds. Put on one zero, their energies agreed within 0.13 meV per atom in nine of ten, but about one magnetic run in fifty ended in another state."}, "notes": ["The hull is built from a list of measured and predicted phases of these elements, in the same method. Most of those were relaxed by a learned potential and then loosely by DFT, which in a few left the potential's cell as it was.", "The formation energy leaves out zero-point energy, which matters with so much hydrogen.", "The cohesive energy is relative to free atoms, and not to free molecules.", "An organic compound can lie far above the hull and still keep, since its bonds change only over high barriers.", "The groups are judged by their atoms' distances, and leave out bonds to metals.", "A label such as C1 counts that element's sites, in the structure's order.", "The formation energy is relative to graphite, H₂ molecules and orthorhombic S₈.", "Our list of phases has no other structure of this formula, so none was compared.", "In a crystal of molecules, the gap in r²SCAN+rVV10 was typically 35 to 45% narrower than by G₀W₀ in our tests."], "values": {"formation_energy_eV_per_atom": 0.002, "energy_above_hull_meV_per_atom": 143, "cohesive_energy_eV_per_atom": 5.21, "band_gap_eV": 3.31, "gap_is_direct": false, "least_direct_gap_eV": 3.47, "density_g_per_cm3": 1.39, "volume_Å3_per_atom": 9.34, "magnetic_order": "none", "covalent_groups_of_non_metals_per_formula_unit": {"C17H14S": 1}, "dimensions_of_bonding": 0, "is_polar": false, "nearest_neighbours_Å": {"C–H": 1.08, "C–C": 1.36, "C–S": 1.73}, "neighbours": {"C1, C2, C3, C4, C5, C10, C12, C14 and C17": "1 H at 1.08 to 1.09 Å and 2 C at 1.39 to 1.40 Å (C–C–C 118 to 121°)", "C6, C11 and C16": "3 C at 1.36 to 1.51 Å", "C7 and C8": "2 H at 1.09 to 1.10 Å (106 to 108° apart) and 2 C at 1.49 to 1.57 Å (C–C–C 103 to 108°)", "C9": "1 H at 1.10 Å and 3 C (1 at 1.49, 1 at 1.51 and 1 at 1.57 Å)", "C13 and C15": "2 C at 1.36 to 1.49 Å (114 to 122° apart) and 1 S at 1.73 to 1.75 Å", "H1, H2, H3, H4, H5, H6, H7, H8, H9, H10, H11, H12, H13 and H14": "1 C at 1.08 to 1.10 Å", "S": "2 C at 1.73 and 1.75 Å (91° apart)"}, "lowest_mixture_of_other_formulas": [{"formula": "CH4", "space_group": "I-43m", "share_of_atoms": 0.547, "formation_energy_eV_per_atom": -0.258, "structure_is_from": "the Materials Project"}, {"formula": "C", "share_of_atoms": 0.422}, {"formula": "S", "share_of_atoms": 0.031}], "energy_above_that_mixture_meV_per_atom": 143}, "structure": {"cell": {"a": 8.063, "b": 8.231, "c": 10.37, "alpha": 105.56, "beta": 106.11, "gamma": 104.19}, "sites": [["C", "2i", 0.0219, 0.2324, 0.4457], ["C", "2i", 0.0542, 0.0329, 0.2452], ["C", "2i", 0.0748, 0.9263, 0.8487], ["C", "2i", 0.1036, 0.1126, 0.3931], ["C", "2i", 0.106, 0.7251, 0.6484], ["C", "2i", 0.1546, 0.8032, 0.7969], ["C", "2i", 0.1658, 0.6101, 0.9525], ["C", "2i", 0.1864, 0.4271, 0.8859], ["C", "2i", 0.2794, 0.7507, 0.9044], ["C", "2i", 0.3201, 0.5681, 0.3332], ["C", "2i", 0.3409, 0.4763, 0.8347], ["C", "2i", 0.3358, 0.7473, 0.3628], ["C", "2i", 0.3909, 0.6513, 0.8468], ["C", "2i", 0.4285, 0.2011, 0.7394], ["C", "2i", 0.4319, 0.5051, 0.2668], ["C", "2i", 0.4407, 0.3811, 0.7701], ["C", "2i", 0.4599, 0.8615, 0.3264], ["H", "2i", 0.0222, 0.6016, 0.9188], ["H", "2i", 0.06, 0.2946, 0.5611], ["H", "2i", 0.0606, 0.3326, 0.7962], ["H", "2i", 0.1152, 0.9903, 0.9641], ["H", "2i", 0.1168, 0.9389, 0.203], ["H", "2i", 0.1676, 0.63, 0.6062], ["H", "2i", 0.205, 0.0827, 0.4674], ["H", "2i", 0.2155, 0.3614, 0.9642], ["H", "2i", 0.2208, 0.6541, 0.0694], ["H", "2i", 0.2246, 0.4799, 0.3617], ["H", "2i", 0.2518, 0.7996, 0.4163], ["H", "2i", 0.3312, 0.1123, 0.7663], ["H", "2i", 0.366, 0.8727, 0.9989], ["H", "2i", 0.4695, 1.0009, 0.3512], ["S", "2i", 0.439, 0.2873, 0.2197]], "relaxed_in": "r²SCAN+rVV10", "before_relaxation": {"source": "a measured one from the Crystallography Open Database", "space_group": "P-1", "cell": {"a": 8.204, "b": 8.264, "c": 10.564, "alpha": 105.06, "beta": 106.15, "gamma": 103.84}, "sites": [["C", "2i", 0.0197, 0.2326, 0.4414], ["C", "2i", 0.0545, 0.0358, 0.2469], ["C", "2i", 0.0734, 0.9246, 0.8456], ["C", "2i", 0.1008, 0.1145, 0.3908], ["C", "2i", 0.1064, 0.7262, 0.6518], ["C", "2i", 0.153, 0.8029, 0.7963], ["C", "2i", 0.1714, 0.6132, 0.9529], ["C", "2i", 0.1883, 0.4314, 0.8845], ["C", "2i", 0.2788, 0.7522, 0.9028], ["C", "2i", 0.3255, 0.5633, 0.3304], ["C", "2i", 0.3394, 0.4807, 0.8328], ["C", "2i", 0.3414, 0.7408, 0.3605], ["C", "2i", 0.3883, 0.6526, 0.8457], ["C", "2i", 0.4257, 0.2063, 0.7377], ["C", "2i", 0.4358, 0.5014, 0.2656], ["C", "2i", 0.4378, 0.3848, 0.7691], ["C", "2i", 0.4644, 0.8562, 0.3266], ["H", "2i", 0.0457, 0.605, 0.9243], ["H", "2i", 0.0497, 0.2844, 0.5379], ["H", "2i", 0.0777, 0.353, 0.8073], ["H", "2i", 0.1065, 0.9801, 0.942], ["H", "2i", 0.109, 0.9567, 0.2126], ["H", "2i", 0.1602, 0.6466, 0.6172], ["H", "2i", 0.1863, 0.088, 0.4532], ["H", "2i", 0.2178, 0.374, 0.9528], ["H", "2i", 0.2208, 0.6494, 0.0546], ["H", "2i", 0.2434, 0.4876, 0.3528], ["H", "2i", 0.2691, 0.7848, 0.4041], ["H", "2i", 0.3442, 0.1297, 0.7599], ["H", "2i", 0.3586, 0.8588, 0.984], ["H", "2i", 0.4721, 0.9749, 0.3474], ["S", "2i", 0.4422, 0.2841, 0.218]]}}, "measured": ["Measured at 150 K: a = 8.204 Å, b = 8.264 Å, c = 10.564 Å, α = 105.06°, β = 106.15° and γ = 103.84° (Qin et al., Green Chemistry, 2024; COD 7249253). The relaxed volume is 4.5% smaller. In the measured cell, the relaxed fractional coordinates put every atom but H within 0.09 Å of its measured place, and every H within 0.25 Å. A measured place of H is often rough, above all where it was found with X-rays, which hardly see H and put it too near the atom that it is bonded to."], "notes_on_the_results": {"notes": ["DFT reaches this structure both by itself and after a learned potential has taken the relaxation's first steps. No distortion of lower symmetry was looked for, except any that an order of spins or orbitals brings, so the crystal may be unstable against one.", "The strongest bonds, judged by their lengths, form separate C₁₇H₁₄S groups, and the shortest contact between those is H–H at 2.21 Å. Between atoms other than H it is C–C at 3.38 Å.", "No moments survive from a start with parallel spins.", "The band gap is indirect, from the zone-boundary point k = (0.5, 0, −0.5) to the zone-boundary point k = (0, 0.5, −0.5). The least direct gap lies at a point near k = (0.34, −0.47, 0.53). Here k is in the reciprocal axes of the conventional cell."]}, "run_times": {"relaxation_and_ground_state": ["The learned potential PET-MAD, first guess at the structure, which DFT may not use (64 atoms): 38 s on 4 vCPUs (AMD EPYC).", "r²SCAN+rVV10 single point, 2 runs (64 atoms, 18 k-points, spin-polarised): 13 s each on 16 vCPUs (AMD EPYC).", "r²SCAN+rVV10 relaxation, 4 runs (64 atoms): from 18 s (12 k-points, 11 steps) to 31 s (18 k-points, 11 steps) on 16 vCPUs, summing to 88 s.", "r²SCAN+rVV10 single point with band energies, 3 runs (64 atoms, 18 k-points): from 26 s (bands at 30 k-points) to 52 s (bands at 59 k-points) on 16 vCPUs, summing to 1.8 min.", "Together these used 62 vCPU-minutes."]}}